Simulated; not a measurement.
{"formula": "RhSnSb", "space_group": "P2_1/c", "property": "plasma frequency and Fermi velocity", "method": {"name": "r²SCAN", "program": "The DFT code and BoltzTraP2 26.3.1", "known_error": "In our tests on 28 metals, its plasma frequencies missed the measured ones by 13% in the median and were mostly too high, most of all in the magnets Fe and FeSn, at 1.7 and 2.6 times the measured."}, "notes": ["BoltzTraP2 interpolated the bands from 4820 irreducible k-points. The sums over the Fermi surface are at 300 K, without spin–orbit coupling. The plasma frequency is Drude's, unscreened. All electrons are taken to have one mean free path λ, which isn't calculated. Correlations that make electrons heavier are left out."], "structure": {"cell": {"a": 6.383, "b": 6.645, "c": 6.922, "beta": 117.43}, "sites": [["Rh", "4e", 0.2425, 0.0074, 0.4974], ["Sn", "4e", 0.3449, 0.6486, 0.6908], ["Sb", "4e", 0.1597, 0.1275, 0.8195]], "relaxed_in": "r²SCAN", "starting_structure": "a calculated one from the Alexandria database"}, "values": {"plasma_frequency_eV": 3.05, "rms_fermi_velocity_1e5_m_per_s": 3.95, "resistivity_times_mean_free_path_1e-16_ohm_m2": 24.0, "lowest_plasma_frequency_eV": 2.68, "highest_plasma_frequency_eV": 3.53, "resistivity_times_mean_free_path_along_best_axis_1e-16_ohm_m2": 20.3, "resistivity_times_mean_free_path_along_worst_axis_1e-16_ohm_m2": 27.4}, "ground_state": {"method": "r²SCAN", "program": "dft", "energy_above_hull_meV_per_atom": 69, "magnetic_order": "none"}, "notes_on_the_results": {"notes": ["The plasma frequency is 3.53 eV along b, 2.88 at 17° from the normal to the ab plane and 2.68 at 17° from a, with a root mean square of 3.05. On their own k-mesh, these sums have 0.50 states per eV and atom at the Fermi level.", "The resistivity times λ is 20.3 × 10⁻¹⁶ Ω m² along b, 25.3 at 3° from [101] and 27.4 at 8° from [10−1], with a harmonic mean of 24.0."]}, "run_times": {"this_property": ["r²SCAN single point with band energies, 13 runs (12 atoms, 180 k-points): from 14 s (bands at 246 k-points) to 90 s (bands at 1,205 k-points) on 16 vCPUs, summing to 8.6 min.", "BoltzTraP2, band interpolation and Boltzmann transport, 4 runs (12 atoms, 6 bands): from 4 s (92 irreducible k-points) to 18 s (1,678 irreducible k-points) on 4 vCPUs (AMD EPYC), summing to 35 s.", "BoltzTraP2, band interpolation and Boltzmann transport (12 atoms, 6 bands, 4,820 irreducible k-points): 60 s on 32 vCPUs (AMD EPYC).", "Together these used 2.9 vCPU-hours."]}}